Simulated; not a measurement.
{"formula": "Rh2GeSi", "space_group": "P2_1/m", "property": "relaxed structure and formation energy", "method": {"name": "r²SCAN", "program": "dft", "known_error": "On alloys and other crystals with few anions or none in our tests, it missed measured formation enthalpies by 0.05 eV per atom and volumes by 1.5% on average. Its competing phases and elements may have used any of our builds. Put on one zero, their energies agreed within 0.13 meV per atom in nine of ten, but about one magnetic run in fifty ended in another state."}, "notes": ["A learned potential took the relaxation's first steps, and DFT finished it. No distortion of lower symmetry was looked for, except any that an order of spins or orbitals brings, so the crystal may be unstable against one.", "The hull is built from a list of measured and predicted phases of these elements, in the same method. Most of those were relaxed by a learned potential and then loosely by DFT, which in a few left the potential's cell as it was.", "In our tests the cohesive energies of 22 transition metals missed by 0.4 eV per atom on average, and a compound carries its elements' errors in proportion.", "The states at the Fermi level are averaged over about 0.1 eV.", "A label such as Rh1 counts that element's sites, in the structure's order.", "The formation energy is relative to fcc Rh, diamond Ge and diamond Si."], "structure": {"cell": {"a": 5.598, "b": 3.181, "c": 6.45, "beta": 90.29}, "sites": [["Rh", "2e", 0.0011, 0.25, 0.2142], ["Rh", "2e", 0.5043, 0.25, 0.3068], ["Ge", "2e", 0.6897, 0.25, 0.9402], ["Si", "2e", 0.1869, 0.25, 0.5593]], "relaxed_in": "r²SCAN", "before_relaxation": {"source": "a calculated one from the Open Quantum Materials Database", "space_group": "P2_1/m", "cell": {"a": 5.645, "b": 3.213, "c": 6.503, "beta": 90.38}, "sites": [["Rh", "2e", 0.0018, 0.25, 0.2146], ["Rh", "2e", 0.5058, 0.25, 0.3078], ["Ge", "2e", 0.6902, 0.25, 0.9397], ["Si", "2e", 0.1868, 0.25, 0.5596]]}}, "values": {"formation_energy_eV_per_atom": -0.7, "energy_above_hull_meV_per_atom": 6, "cohesive_energy_eV_per_atom": 5.56, "band_gap_eV": 0.0, "states_at_fermi_level_per_eV_per_atom": 0.41, "unenhanced_sommerfeld_coefficient_mJ_per_K2_per_mol_of_atoms": 0.97, "density_g_per_cm3": 8.86, "volume_Å3_per_atom": 14.36, "magnetic_order": "none", "dimensions_of_bonding": 3, "is_polar": false, "nearest_neighbours_Å": {"Rh–Si": 2.41, "Rh–Ge": 2.48}, "neighbours": {"Rh1": "3 Si (2 at 2.41 and 1 at 2.45 Å), 3 Ge (1 at 2.48 and 2 at 2.56 Å) and 2 Rh at 2.85 and 2.88 Å", "Rh2": "3 Si (1 at 2.42 and 2 at 2.50 Å), 3 Ge (2 at 2.50 and 1 at 2.59 Å) and 4 Rh (1 at 2.85, 1 at 2.88 and 2 at 2.96 Å)", "Ge": "6 Rh at 2.48 to 2.59 Å and 2 Ge at 2.77 Å", "Si": "6 Rh at 2.41 to 2.50 Å and 2 Si at 2.73 Å"}, "shortest_distances_of_other_pairs_Å": {"Ge–Si": 3.66}, "lowest_mixture_of_other_formulas": [{"formula": "RhGe", "space_group": "Pnma", "share_of_atoms": 0.5, "formation_energy_eV_per_atom": -0.558, "structure_is_from": "the Materials Project"}, {"formula": "RhSi", "space_group": "Pnma", "share_of_atoms": 0.5, "formation_energy_eV_per_atom": -0.846, "structure_is_from": "the Materials Project"}], "energy_above_that_mixture_meV_per_atom": 2}, "notes_on_the_results": {"notes": ["The crystal lies 6 meV per atom above another structure of this formula, one from OQMD in space group P2_1/c. That structure has a formation energy of −0.706 eV per atom and 14.4 Å³ per atom, and is listed with 16 atoms in its primitive cell. On its own mesh of k-points, that structure's gap is zero in r²SCAN.", "No lower state came from starting with parallel spins."]}, "run_times": {"relaxation_and_ground_state": ["The learned potential PET-MAD, first guess at the structure, which DFT may not use (8 atoms): 9 s on 4 vCPUs (AMD EPYC).", "r²SCAN single point, 4 runs (8 atoms): from 9 s (280 k-points, light settings) to 21 s (280 k-points, spin-polarised, light settings) on 4 vCPUs (AMD EPYC), summing to 59 s.", "r²SCAN single point (8 atoms, 756 k-points): 10 s on 16 vCPUs (AMD EPYC).", "r²SCAN relaxation (8 atoms, 320 k-points, 7 steps): 7 s on 16 vCPUs (AMD EPYC).", "r²SCAN single point with band energies (8 atoms, 378 k-points, bands at 489 k-points): 13 s on 16 vCPUs (AMD EPYC).", "Together these used 13 vCPU-minutes."]}}